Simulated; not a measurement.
{"formula": "AgPbF6", "space_group": "P-1", "property": "magnetic ground state among collinear orders", "method": {"name": "r²SCAN", "program": "dft", "known_error": "On insulators without a U in our tests, it told rightly whether a magnet has a net moment or is an antiferromagnet in 124 of 135, missed measured ordered moments by 0.4 μB on average, and gave an order to 9 of 22 that really have none. Its competing phases and elements may have used any of our builds. Put on one zero, their energies agreed within 0.13 meV per atom in nine of ten, but about one magnetic run in fifty ended in another state."}, "notes": ["The moments are spins alone, and a site's is that within a sphere whose radius is about 0.4 of its atom's shortest bond.", "A label such as F1 counts that element's sites, in the structure's order.", "The values with spin–orbit coupling rest on a further run, with no atom moved and the spins started along c. All the others leave it out."], "caution": "Some of these results are doubtful; see the notes after them.", "values": {"magnetic_order": "antiferromagnetic", "kind_of_order_is_decided_in_this_method": true, "net_moment_μB_per_formula_unit": 0.0, "site_moments_μB": {"Ag": [0.59, -0.59], "F1": [0.08, -0.08], "F2": [0.08, -0.08]}, "with_spin_orbit": {"sizes_of_spin_moments_μB": {"Ag": 0.59}}, "without_it_on_the_same_k_points": {"sizes_of_spin_moments_μB": {"Ag": 0.59}}, "list_of_orders": [{"order": "the ground state's order (spins opposed in none of the Ag–Ag pairs at 5.19 Å, all at 5.22 Å and all at 5.78 Å)", "energy_meV_per_magnetic_atom": -3.5}, {"order": "spins opposed in all of the Ag–Ag pairs at 5.19 Å, all at 5.22 Å and all at 5.78 Å", "energy_meV_per_magnetic_atom": -3.0}, {"order": "spins opposed in all of the Ag–Ag pairs at 5.19 Å, none at 5.22 Å and all at 5.78 Å", "energy_meV_per_magnetic_atom": -2.8}, {"order": "spins opposed in none of the Ag–Ag pairs at 5.19 Å, none at 5.22 Å and all at 5.78 Å", "energy_meV_per_magnetic_atom": -1.9}, {"order": "parallel spins", "energy_meV_per_magnetic_atom": 0}]}, "structure": {"cell": {"a": 5.189, "b": 5.221, "c": 5.785, "alpha": 88.93, "beta": 65.84, "gamma": 61.49}, "sites": [["Ag", "1a", 0, 0, 0], ["Pb", "1g", 0, 0.5, 0.5], ["F", "2i", 0.1368, 0.1096, 0.2613], ["F", "2i", 0.1702, 0.2424, 0.7484], ["F", "2i", 0.4539, 0.4332, 0.2724]], "relaxed_in": "r²SCAN", "starting_structure": "a calculated one from the Materials Project"}, "ground_state": {"method": "r²SCAN", "program": "dft", "energy_above_hull_meV_per_atom": 2}, "notes_on_the_results": {"notes": ["By their coarse meshes of k-points, the list's energies can be several meV off.", "Spins are parallel out to 5.19 Å, and opposed in all of the Ag–Ag pairs at 5.22 Å and in all at 5.32 Å. The spins form alternating (0 1 −1) layers, 3.8 Å apart.", "This is the lowest state found from nine collinear starts. The list's distances and energies, per Ag, are from rougher runs with fewer k-points, on the structure relaxed from parallel spins. With the full k-points, and relaxed only where that promised a gain, this state lies 3.5 meV per Ag below parallel spins. Relaxing this order promised next to no gain, so its structure is the one to which the parallel start relaxed. The list leaves out further states, from +0.1 up.", "Without a U, the gap in r²SCAN of a compound with moments on an open d shell can be several times too narrow."]}}